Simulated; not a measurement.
{"formula": "Mg2SnO4", "space_group": "Imma", "property": "point defect", "of": {"defect": "N on O's site", "site": ["O", "8i", 0.2334, 0.25, 0.0037]}, "method": {"name": "HSE06 supercell at one k-point, with the atoms held where r²SCAN left them after a search in PBEsol, and corrected for its size", "program": "VASP 6.6.1, with our DFT code for the band gap and the permittivities, and pydefect 0.10.1 for the correction"}, "notes": ["VASP then ran HSE06 on three of the defect's structures and on the perfect cell, with the atoms held. Those are the states that were stable in r²SCAN or might become so, and the hybrid hasn't tested any other charge. The valence-band top is the perfect cell's highest level, moved by r²SCAN's step from its k-point to the true top, and the gap of 4.5 eV is HSE06's by our DFT code. These values leave out spin–orbit coupling, which hardly changes the ground state's gap.", "Each charge's spin was chosen at a k-point that splits degenerate levels, and in PBEsol unless another came close there, so a higher one may be the true one. Only the nearest neighbours are listed, so longer bonds may be left out.", "The remaining notes are on the crystal's structure and ground state.", "The gap in r²SCAN is typically 20 to 30% too narrow, by our tests."], "caution": "Some of these results are doubtful; see the notes after them.", "values": {"host_band_gap_eV": 4.48, "stable_charges": [1, 0, -1], "transition_levels": [{"charges": "+1/0", "above_valence_band_eV": 0.79, "below_conduction_band_eV": 3.69}, {"charges": "0/-1", "above_valence_band_eV": 2.42, "below_conduction_band_eV": 2.06}]}, "structure": {"cell": {"a": 6.046, "b": 6.216, "c": 8.596}, "sites": [["Mg", "4c", 0.25, 0.25, 0.25], ["Mg", "4e", 0, 0.25, 0.6371], ["Sn", "4a", 0, 0, 0], ["O", "8h", 0, 0.0181, 0.2357], ["O", "8i", 0.2334, 0.25, 0.0037]], "relaxed_in": "r²SCAN", "starting_structure": "a calculated one from the Materials Project"}, "ground_state": {"method": "r²SCAN", "program": "our DFT code", "energy_above_hull_meV_per_atom": 10, "magnetic_order": "none"}, "notes_on_the_results": {"notes": ["Charges from +1 to −1 were calculated, in a supercell of 84 atoms whose images lie 10.5 Å apart. There, at one mean-value k-point, away from Γ, VASP relaxed ten defect structures with PBEsol, and then, with r²SCAN, the best at each charge that the defect held. A relaxation stops, often at its first step in the second functional, once it is predicted to gain under 4 meV more in the first or 8 meV in the second, and that gain is counted. One that runs out of steps may have up to 50 meV left. The size correction (after Kumagai and Oba) uses a static permittivity of 7.5 to 8.8 by axis. Of two sites it is on the one that is lowest at a charge of −1, by 0.77 eV in PBEsol. Its other charges were started only there, and on another site its levels may differ.", "As the Fermi level rises through the gap, the defect's charge goes from +1 to 0, then −1. (+1/0) lies 0.79 eV above the valence-band top and 3.69 eV below the conduction-band bottom. (0/−1) lies 2.42 eV above the valence-band top and 2.06 eV below the conduction-band bottom.", "Counting from the valence-band top, the study from r²SCAN's energies, in the same gap, has (+1/0) at 0.93 eV; (0/−1) at 2.47 eV.", "At a charge of −1, it has 2 Mg at 2.00 to 2.10 Å and 2 Sn at 2.04 Å, where O had 2 Mg at 2.02 to 2.12 Å and 2 Sn at 2.10 Å. At a charge of 0, with one unpaired electron and 78% of the atoms' spin on one N, it has 2 Mg at 2.06 to 2.33 Å and 2 Sn at 2.13 Å, where O had 2 Mg at 2.02 to 2.12 Å and 2 Sn at 2.10 Å. At a charge of +1, with two unpaired electrons and 70% of the atoms' spin on one N, it has 2 Mg at 2.09 to 2.42 Å and 2 Sn at 2.24 Å, where O had 2 Mg at 2.02 to 2.12 Å and 2 Sn at 2.10 Å.", "In the study in r²SCAN, the last hole at a charge of +1 is bound hardly more deeply, if at all, than one that traps itself in the perfect crystal, which gains 0.81 eV with its self-interaction avoided. So it may belong or pass to the host, and that charge may not be stable. HSE06 often makes so wide a gap too narrow, by a few tenths of an eV or, in the widest, by over 2 eV, so levels may lie further from one edge or both than is given, and one just inside the true gap may be missed.", "The remaining notes are on the crystal's structure and ground state.", "The crystal lies 10 meV per atom above another structure of this formula, one from Alexandria in space group P4_122."], "on_the_method": {"known_error": "Only two deep acceptors' levels were checked, which were 0.06 and 0.13 eV deeper than measured."}}, "run_times": {"this_property": ["Our DFT code, r²SCAN single point (14 atoms, 4×4×4 k-mesh): 9 s on 4 vCPUs (AMD EPYC).", "Our DFT code, HSE06 single point with band energies (14 atoms, 3×3×3 k-mesh, bands at 1 k-point): 14 s on 16 vCPUs (AMD EPYC).", "Our DFT code, r²SCAN single point with band energies (14 atoms, 5×5×5 k-mesh, bands at 4 k-points): 11 s on 4 vCPUs (AMD EPYC).", "Our DFT code, r²SCAN DFPT Γ-point phonons, permittivity and Born charges with their ground state (14 atoms, 4×4×4 k-mesh, further k-points of its own for the field's response): 23 s on 16 vCPUs (AMD EPYC).", "pydefect, finite-size charge corrections, 12 runs: 1 to 4 s each on 4 vCPUs (AMD EPYC), summing to 36 s.", "Its runs, timed or not, include those on the perfect crystal, and the semilocal search for the defect's structures."]}}